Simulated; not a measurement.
{"formula": "Fe8Sn2B3", "space_group": "Pmmn", "property": "relaxed structure and formation energy", "method": {"name": "r²SCAN", "program": "dft", "known_error": "On magnetic metals in our tests, it missed measured formation enthalpies by 0.08 eV per atom and volumes by 2% on average. Its competing phases and elements may have used any of our builds. Put on one zero, their energies agreed within 0.13 meV per atom in nine of ten, but about one magnetic run in fifty ended in another state."}, "notes": ["The values with spin–orbit coupling rest on a further run, with no atom moved and the spins started along c. All the others leave it out.", "The hull is built from a list of measured and predicted phases of these elements, in the same method. Most of those were relaxed by a learned potential and then loosely by DFT, which in a few left the potential's cell as it was.", "In our tests the cohesive energies of 22 transition metals missed by 0.4 eV per atom on average, and a compound carries its elements' errors in proportion.", "The states at the Fermi level are averaged over about 0.1 eV.", "A label such as Fe1 counts that element's sites, in the structure's order.", "Our list of phases has no other structure of this formula, so none was compared.", "r²SCAN puts the magnetic metals Cr, Fe and Co too low in energy beside many of their compounds, so one that has been made can seem unstable, most of all where that element is among its competing phases. In our tests, the formation energies of CoSb, Co₂P, Zr₂Co, HfCo₂, FeGe, FeSi and Cr₃Si lay about 0.1 to 0.2 eV per atom above measured ones, but those of Pt's alloys with Cr or Fe (CrPt₃, FePt, FePt₃ and Fe₃Pt) lay about as far below. r²SCAN puts grey tin, the reference for Sn, about 0.1 eV per atom too far below white tin, the metal (against the real difference in Mehl et al., arXiv:2010.07168). So a metal's formation energy can be about 0.1 eV too high for each Sn atom, as our fit to measured intermetallics also finds, with a wide scatter. That changes its energy above the hull only where elemental Sn is a competing phase.", "r²SCAN can give a metal moments that are too large, or that the real one lacks, and can choose the wrong order."], "caution": "Some of these results are doubtful; see the notes after them.", "values": {"formation_energy_eV_per_atom": -0.042, "energy_above_hull_meV_per_atom": 127, "cohesive_energy_eV_per_atom": 4.84, "band_gap_eV": 0.0, "states_at_fermi_level_per_eV_per_atom": 0.5, "unenhanced_sommerfeld_coefficient_mJ_per_K2_per_mol_of_atoms": 1.17, "density_g_per_cm3": 7.89, "volume_Å3_per_atom": 11.61, "magnetic_order": "ferromagnetic", "kind_of_order_is_decided_in_this_method": true, "net_moment_μB_per_formula_unit": 18.38, "formation_energy_with_spin_orbit_eV_per_atom": -0.041, "band_gap_with_spin_orbit_eV": 0.0, "states_at_fermi_level_with_spin_orbit_per_eV_per_atom": 0.49, "dimensions_of_bonding": 3, "is_polar": false, "nearest_neighbours_Å": {"B–B": 1.78, "Fe–B": 2.1, "Fe–Sn": 2.7}, "neighbours": {"Fe1": "1 B at 2.37 Å, 6 Fe (4 at 2.50 and 2 at 2.97 Å) and 4 Sn at 2.73 Å", "Fe2": "2 B at 2.12 Å (89° apart), 6 Fe (4 at 2.61 and 2 at 2.67 Å) and 2 Sn at 2.70 Å", "Fe3": "3 B (2 at 2.10 and 1 at 2.13 Å), 5 Fe (2 at 2.54, 2 at 2.77 and 1 at 2.79 Å) and 3 Sn (2 at 2.71 and 1 at 2.73 Å)", "Fe4": "4 B (2 at 2.20, 1 at 2.22 and 1 at 2.31 Å), 7 Fe at 2.48 to 2.79 Å and 2 Sn at 2.75 Å", "Fe5": "3 B (2 at 2.13 and 1 at 2.14 Å), 8 Fe at 2.48 to 2.67 Å and 1 Sn at 2.75 Å", "Sn": "9 Fe at 2.70 to 2.75 Å and 2 Sn at 2.97 Å", "B1": "9 Fe at 2.12 to 2.37 Å", "B2": "2 B at 1.78 Å (113° apart) and 7 Fe at 2.10 to 2.22 Å"}, "lowest_mixture_of_other_formulas": [{"formula": "Fe2B", "space_group": "I4/mcm", "share_of_atoms": 0.692, "formation_energy_eV_per_atom": -0.243, "structure_is_from": "the Materials Project"}, {"formula": "Fe", "share_of_atoms": 0.154}, {"formula": "Sn", "share_of_atoms": 0.154}], "energy_above_that_mixture_meV_per_atom": 127}, "structure": {"origin_choice": 2, "cell": {"a": 2.965, "b": 14.987, "c": 6.792}, "sites": [["Fe", "2a", 0.25, 0.25, 0.1332], ["Fe", "2b", 0.25, 0.75, 0.2953], ["Fe", "4e", 0.25, 0.0357, 0.2523], ["Fe", "4e", 0.25, 0.111, 0.6282], ["Fe", "4e", 0.25, 0.664, 0.64], ["Sn", "4e", 0.25, 0.6159, 0.0305], ["B", "2a", 0.25, 0.25, 0.4819], ["B", "4e", 0.25, 0.5301, 0.5301]], "relaxed_in": "r²SCAN", "before_relaxation": {"source": "a guess, made by putting other elements into a known structure and scaling its cell", "space_group": "Pmmn", "origin_choice": 2, "cell": {"a": 3.031, "b": 15.092, "c": 6.258}, "sites": [["Fe", "2a", 0.25, 0.25, 0.074], ["Fe", "2b", 0.25, 0.75, 0.296], ["Fe", "4e", 0.25, 0.0225, 0.198], ["Fe", "4e", 0.25, 0.1053, 0.638], ["Fe", "4e", 0.25, 0.6631, 0.658], ["Sn", "4e", 0.25, 0.625, 0.036], ["B", "2a", 0.25, 0.25, 0.437], ["B", "4e", 0.25, 0.525, 0.521]]}}, "notes_on_the_results": {"notes": ["DFT reaches this structure both by itself and after a learned potential has taken the relaxation's first steps. No distortion of lower symmetry was looked for, except any that an order of spins or orbitals brings, so the crystal may be unstable against one.", "The crystal's relaxation moved far from the starting structure.", "The formation energy is relative to ferromagnetic bcc Fe, grey Sn and α-rhombohedral B."]}, "run_times": {"relaxation_and_ground_state": ["The learned potential PET-OMat, first guess at the structure, which DFT may not use (26 atoms): 9 s on 4 vCPUs (AMD EPYC).", "r²SCAN single point, 2 runs (26 atoms, 36 k-points, spin-polarised): 30 to 31 s each on 4 vCPUs (AMD EPYC).", "r²SCAN single point, 61 runs: from 11 s (26 atoms, 144 k-points, light settings) to 2.3 min (26 atoms, 144 k-points, spin-polarised, light settings) on 16 vCPUs (AMD EPYC), summing to 34 min.", "r²SCAN relaxation, 6 runs (spin-polarised): from 27 s (26 atoms, 48 k-points, 5 steps) to 2.7 min (52 atoms, 64 k-points, 7 steps) on 16 vCPUs (AMD EPYC), summing to 7.3 min.", "r²SCAN single point, 3 runs (spin-polarised, light settings): from 58 s (26 atoms, 140 k-points) to 2.2 min (52 atoms, 72 k-points) on 16 vCPUs (AMD EPYC), summing to 4.2 min.", "r²SCAN single point (26 atoms, 140 k-points, spin-polarised, light settings): 5.4 min on 32 vCPUs (AMD EPYC).", "r²SCAN single point with band energies (26 atoms, 324 k-points, bands at 166 k-points, spin-polarised): 95 s on 16 vCPUs (AMD EPYC).", "r²SCAN single point with density of states (26 atoms, 72 k-points, 576-point k-mesh for the density of states, spin-polarised): 56 s on 16 vCPUs (AMD EPYC).", "r²SCAN+SOC single point with density of states (26 atoms, 72 k-points, 576-point k-mesh for the density of states): 2.9 min on 16 vCPUs (AMD EPYC).", "Together these used 17 vCPU-hours."]}}